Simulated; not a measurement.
{"formula": "NaSiBO4", "space_group": "P6_3", "property": "dielectric response", "method": {"name": "r²SCAN perturbation theory, at 0 K", "program": "dft", "known_error": "In our tests against measurements, in r²SCAN, electronic permittivities of main-group and closed-shell compounds were typically 4% too high (65 crystals), and static ones under 20 were 4% off (85, mostly measured at room temperature)."}, "notes": ["The indices and the reflectance, at normal incidence, hold well below the gap and above the vibrations, and the polarisability is by Clausius and Mossotti's relation. A single permittivity is a mean over directions, and the single index and the reflectance follow from the mean electronic permittivity. The principal indices are listed lowest first, and the birefringence is their spread.", "Tensors have x along a and y in the plane of a and b, and a Born tensor is that of the atom at its site's listed position, with a row for each direction of the field. An element's sites are numbered in the structure's order.", "The listed frequencies are harmonic, at Γ and transverse, with each degenerate set given once. Stability away from Γ wasn't calculated.", "The static permittivity is for a cell that keeps its shape, so it leaves out any part from a piezoelectric strain.", "The remaining notes are on the crystal's structure and ground state.", "A real form can lie above another if it is made at high pressure or temperature. DFT can also misrank two forms, as r²SCAN puts rutile above anatase, and hcp Co above bcc.", "The gap in r²SCAN is typically 20 to 30% too narrow, by our tests."], "caution": "The crystal's structure or ground state is in some doubt; see the notes after the results.", "structure": {"cell": {"a": 8.031, "c": 7.693}, "sites": [["Na", "2a", 0, 0, 0], ["Na", "2b", "1/3", "2/3", 0.0326], ["Na", "2b", "1/3", "2/3", 0.464], ["Si", "6c", 0.0221, 0.339, 0.7187], ["B", "6c", 0.0184, 0.3383, 0.3387], ["O", "6c", 0.0731, 0.5295, 0.2642], ["O", "6c", 0.0933, 0.3677, 0.5184], ["O", "6c", 0.1127, 0.2521, 0.2401], ["O", "6c", 0.1903, 0.7902, 0.8401]], "relaxed_in": "r²SCAN", "starting_structure": "a calculated one from the Materials Project"}, "values": {"static_permittivity": 6.43, "electronic_permittivity": 2.53, "ionic_permittivity": 3.9, "refractive_index": 1.59, "principal_refractive_indices": [1.588, 1.594, 1.594], "birefringence": 0.006, "reflectance_below_the_gap": 0.052, "electronic_polarisability_Å3_per_formula_unit": 5.78, "static_permittivity_tensor": [[6.31, 0, 0], [0, 6.31, 0], [0, 0, 6.67]], "electronic_permittivity_tensor": [[2.54, 0, 0], [0, 2.54, 0], [0, 0, 2.52]], "born_charges_e": [{"site": "Na1", "mean": 1.13, "tensor": [[1.13, -0.01, 0], [0.01, 1.13, 0], [0, 0, 1.13]]}, {"site": "Na2", "mean": 1.12, "tensor": [[1.11, 0.02, 0], [-0.02, 1.11, 0], [0, 0, 1.14]]}, {"site": "Na3", "mean": 1.05, "tensor": [[1.07, 0.02, 0], [-0.02, 1.07, 0], [0, 0, 1.0]]}, {"site": "Si", "mean": 3.23, "tensor": [[3.3, 0.16, 0.14], [-0.24, 3.19, 0.07], [-0.24, -0.09, 3.21]]}, {"site": "B", "mean": 2.63, "tensor": [[2.59, -0.28, -0.11], [0.17, 2.68, -0.18], [0.23, 0.07, 2.62]]}, {"site": "O1", "mean": -1.76, "tensor": [[-1.7, 0.61, -0.24], [0.64, -2.28, 0.49], [-0.34, 0.45, -1.31]]}, {"site": "O2", "mean": -1.76, "tensor": [[-1.25, -0.03, -0.08], [-0.05, -1.18, 0.06], [-0.03, -0.03, -2.85]]}, {"site": "O3", "mean": -1.73, "tensor": [[-2.47, 0.05, 0.48], [0.07, -1.33, -0.12], [0.52, -0.15, -1.4]]}, {"site": "O4", "mean": -1.71, "tensor": [[-1.69, -0.56, 0.12], [-0.62, -2.06, 0.37], [0.2, 0.41, -1.36]]}], "infrared_active_frequencies_cm-1": [123, 132, 144, 154, 163, 186, 188, 220, 247, 268, 277, 294, 311, 354, 383, 386, 439, 454, 467, 493, 518, 541, 561, 588, 592, 635, 791, 858, 899, 915, 939, 947, 948, 962, 967, 976, 993, 1048, 1106, 1127], "permittivity_that_each_adds": [0.11, 0.2, 0.24, 0.31, 0.68, 0.04, 0.19, 0.0, 0.11, 0.0, 0.03, 0.0, 0.02, 0.0, 0.02, 0.0, 0.0, 0.03, 0.08, 0.03, 0.0, 0.14, 0.08, 0.1, 0.28, 0.01, 0.01, 0.13, 0.1, 0.05, 0.04, 0.23, 0.17, 0.0, 0.39, 0.04, 0.02, 0.01, 0.01, 0.0], "other_optical_frequencies_cm-1": [74, 92, 138, 153, 160, 176, 186, 213, 220, 262, 272, 291, 306, 314, 327, 360, 362, 408, 421, 423, 458, 480, 490, 534, 552, 572, 588, 629, 817, 835, 876, 933, 940, 956, 959, 965, 966, 1026, 1104, 1107, 1120, 1126], "highest_polar_longitudinal_frequency_cm-1": 1178}, "measured": ["Measured on NaBSiO4 (isometric): refractive index 1.572 (at 589 nm)."], "ground_state": {"method": "r²SCAN", "program": "dft", "energy_above_hull_meV_per_atom": 9, "magnetic_order": "none"}, "notes_on_the_results": {"notes": ["Of the 3.90 that the ions add to the mean permittivity, 0.68 comes from the vibration at 163 cm⁻¹ (kinetic energy 46% Na and 45% O) and 0.39 from that at 967 cm⁻¹ (71% O and 20% Si). The lowest vibration that adds 0.1 or more is at 123 cm⁻¹ (85% O), and adds 0.11. The polar vibrations' mean frequency, weighted by what each adds and taken over inverse squares, is 218 cm⁻¹.", "The lowest optical vibration's kinetic energy is 72% O and 23% Na, and the highest one's 73% O and 23% Si.", "The remaining notes are on the crystal's structure and ground state.", "The crystal lies 9 meV per atom above another structure of this formula, in space group P2_1/c."]}, "run_times": {"this_property": ["r²SCAN DFPT Γ-point phonons, permittivity and Born charges with their ground state (42 atoms, 3×3×3 k-mesh): 9.8 min on 16 vCPUs (AMD EPYC)."]}}